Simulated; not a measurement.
{"formula": "Rh3Pd2B2", "space_group": "C2/m", "property": "electric field gradients and quadrupole couplings", "method": {"name": "r²SCAN", "program": "our DFT code", "known_error": "In our tests on 74 crystals, none a known magnet or with a U, 83 quadrupole couplings lay typically 10% from the measured ones, but small ones can be far off, and in four salts with nearly degenerate d orbitals Fe's Mössbauer splittings were mostly 1.6 to 3 times too large."}, "notes": ["The gradients are for atoms at rest. Vzz is the tensor's principal value of largest size. A coupling is the size of eQVzz/h, for the isotope's tabulated quadrupole moment Q (Stone, IAEA, INDC(NDS)-0833, 2021). A site's number counts its element's sites in the structure's order.", "The gradient at Pd is what is left of large parts that cancel. In our repeats of gradients over 0.3 × 10²¹ V/m² that passed our other checks, our DFT code's and VASP's sizes differed by over a quarter at 3 of 36 sites of Pd and 12 of 55 of Pt.", "The gradients are those of the magnetic state, whose order, uneven filling of the orbitals or slight distortion can give a site a gradient or an asymmetry that the structure's symmetry forbids. Where it makes a site's atoms differ, the largest is given. An NQR line leaves out the hyperfine field of that order, which would split it."], "caution": "Some of these results are doubtful; see the notes after them.", "structure": {"cell": {"a": 9.049, "b": 2.842, "c": 7.044, "beta": 110.8}, "sites": [["Rh", "2a", 0, 0, 0], ["Rh", "4i", 0.1112, 0, 0.4171], ["Pd", "4i", 0.3245, 0, 0.2026], ["B", "4i", 0.3507, 0, 0.7738]], "relaxed_in": "r²SCAN", "starting_structure": "a calculated one from the Alexandria database"}, "values": {"sites": {"Rh1": {"Vzz_1e21_V_per_m2": -1.54, "asymmetry": 0.44}, "Rh2": {"Vzz_1e21_V_per_m2": 3.02, "asymmetry": 0.22}, "Pd": {"Vzz_1e21_V_per_m2": 1.89, "asymmetry": 0.7, "isotope": "105Pd", "quadrupole_coupling_size_MHz": 30.1, "highest_NQR_line_MHz": 8.37}, "B": {"Vzz_1e21_V_per_m2": 0.49, "asymmetry": 0.61, "Vzz_axis": "at 90° to its shortest bond (to Rh)", "isotope": "11B", "quadrupole_coupling_size_MHz": 0.479, "highest_NQR_line_MHz": 0.254}}}, "ground_state": {"method": "r²SCAN", "program": "our DFT code", "energy_above_hull_meV_per_atom": 64, "magnetic_order": "ferromagnetic", "kind_of_order_is_decided_in_this_method": false}, "notes_on_the_results": {"notes": ["By Löwdin's projections, B's p orbital along the axis of Vzz holds 0.81 electrons, and the two across it 0.82 each on average. These counts move charge from anions to cations, so they compare only between sites with like neighbours, and to about 0.03 electron. In our tests an imbalance of under 0.2 electron followed the gradient poorly.", "At Rh1, Rh2 and Pd, a coarser mesh of k-points may change the gradient by up to a quarter, or by 0.04 × 10²¹ V/m² where it is small.", "The remaining notes are on the crystal's structure and ground state.", "The magnetic order is undecided, since the lowest states are too close to rank with confidence. DFT often gives a metal weak moments that the real one lacks, so this one's may not be real."]}, "run_times": {"this_property": ["Our DFT code, r²SCAN single point with electric field gradients, 2 runs (7 atoms, spin-polarised): 71 s (2,100 k-points) and 2.8 min (4,563 k-points) on 16 vCPUs (AMD EPYC).", "Our DFT code, r²SCAN single point (7 atoms, 1,152 k-points, spin-polarised): 55 s on 16 vCPUs (AMD EPYC).", "Together these used 78 vCPU-minutes."]}}